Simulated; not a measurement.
{"property": "core-level binding energies and their shifts (XPS)", "surface": "bare AlN(10-10)", "species": "SiCl4 (silicon tetrachloride), after a reaction on the surface. It is split into Cl3Si (bonded to the surface's Al and N) and Cl (bonded to the surface's Al). Within the adsorbate 1 Si–Cl bond opened.", "structure_from": "r²SCAN+rVV10 in our DFT code relaxed it, after a search with a learned potential. That search was for the whole adsorbate and met this product on the way, so other products may lie lower, and the barrier to it wasn't calculated. In that functional it lies at -3.58 eV from the clean slab and the free adsorbate.", "series": ["Core levels of the products of the adsorption of the chlorosilanes on bare AlN(10-10), changing the number of Cl", "Core levels of the products of the adsorption of the methylchlorosilanes on bare AlN(10-10), changing the number of Cl", "Core levels of the products of the adsorption of the compounds SiX4 on bare AlN(10-10), changing the ligands", "Core levels of the products of the adsorption of the compounds MCl4 on bare AlN(10-10), changing the central atom M", "Core levels of the products of the adsorption of SiCl4 on the bare nonpolar faces of hexagonal semiconductors, changing the compound", "Core levels of the products of the adsorption of SiCl4 on AlN(10-10), changing how the surface is ended"], "slab": "The slab was cut from the bulk crystal, with 4 bilayers and a bare, relaxed back. The lowest 2 are held. Here its cell has 48 Al, 48 N, Si and 4 Cl in all, on 0.93 nm², which makes 1.08 of the added species per nm².", "definition": "A binding energy is the energy that takes one electron out of that atom's core shell, with the other electrons relaxed and the nuclei held, as in the main line of an X-ray photoelectron spectrum (XPS). It counts from the clean face's vacuum level, with the substrate's own lines held where they are on the clean face, as spectra are aligned in practice. A measured spectrum counts from the sample's Fermi level, and so lies several eV lower, so it's the distances between the lines here, the substrate's included, that compare with one. A shift is this line less the other, so that a positive one is a higher binding energy. Its initial-state part is the change in the depth of the shell's Kohn–Sham level without a hole, and its final-state part is the rest, which is negative where the hole is better screened. Satellites, multiplets and vibrations are left out.", "method": "Plane-wave PAW DFT in VASP 6.6.1, in r²SCAN, HSE06 and PBEsol, all on that one structure, with a cutoff of 450 eV, real-space projectors, Gaussian smearing of 0.05 eV, the Γ point, and the Coulomb kernel cut off across the vacuum. The PAW files are Al_GW, N_GW, Si_GW and Cl_GW. Each energy is the difference of two self-consistent total energies, with and without the hole (ΔSCF). The hole is spherical and has no spin, and the rest of the core is frozen. The runs have no spin. The electron leaves the slab. Our own classical correction turns the thin slab, with a hole in every cell, into a thick solid with one hole. It treats the hole as a charge in a layered dielectric (after Komsa and Pasquarello, Phys. Rev. Lett. 110, 095505, 2013), whose permittivity is the slab's own answer to a field in r²SCAN. With a hole the bands' fillings are held, with few or no empty bands, so VASP's warnings of too few bands and of their order are expected. The energy is minimised until a step gains under 3 meV, or for at most 16 steps (twice, if those still gain over 30), in PBEsol from the ground state's orbitals, and then in each other functional from the last one's. That aims at the state which grows out of the ground state, though where the hole pulls an empty level down, electrons can drift into it. Charges are Bader's, from critic2, and count the hole's own. They're only a rough guide to a shift, since a hole makes its atom's basin swell, and the border between two atoms of one element moves easily. So a species' gain of Bader electrons overstates what the hole draws from the slab, most of all where its atom is bonded to the surface. A bond here is a distance within about 0.4 Å of the sum of two covalent radii.", "scale": "The calculation gives only differences, so each functional is made to match one measured line of each element, which no shift depends on: Si 2p3/2 at 107.1 eV in SiH4 gas (our estimate from the 107.3 eV that Ozaki et al., 2016 give for Si 2p, which we take for the doublet's centre); Cl 2p3/2 at 207.39 eV in HCl gas (as given by Beach, 1985); Al 2p3/2 at 72.7 eV from the Fermi level in aluminium (as given by Preobrajenski et al., 2021), with HSE06 made to match r²SCAN on AlCl3 gas instead; N 1s at 405.52 eV in NH3 gas (as given by Jana and Herbert, 2023). ", "known_errors": "Our lab check was on OH, water and small molecules on oxides, half of them on TiO₂. r²SCAN missed 14 measured shifts between two lines of one element in one sample by 0.30 eV on average, or 11% of their mean size (HSE06 by 0.31 eV and PBEsol by 0.29 eV), and by 1.1 at most, and had the right sign in 14 of the 14 of 0.2 eV or more. It missed 4 distances between lines of unlike elements by 0.34 eV on average, or 0.16% (HSE06 by 0.26 eV and PBEsol by 0.53 eV), and by 0.5 at most. That met our own marks. It had no case like this one, with such a species on this sort of substrate, so these values' errors may be larger. The scale of Al is set in a metallic crystal, and carries over to other materials less well. On such scales r²SCAN's binding energies of gases were off from measurements by -0.1 to +0.1 eV for Sn, -1.2 to -0.3 eV for Ti, -1.1 to -0.3 eV for Cr, +0.3 to +0.4 eV for Fe and +0.2 to +0.9 eV for Co (at most 0.3%), and no other element was tested. A distance between such a line and another element's has that error too, and shifts between like compounds should be surer. On the molecules by which we chose the PAW files, r²SCAN's shifts differed on average from those of all-electron PySCF, whose whole core relaxes, by 0.18 eV for Si (7%; 6 molecules; 0.11 eV in the final-state part alone), 0.09 eV for Cl (3%; 7 molecules; 0.03 eV in the final-state part alone), 0.15 eV for Al (6%; 6 molecules; 0.09 eV in the final-state part alone) and 0.04 eV for N (1%; 8 molecules; 0.02 eV in the final-state part alone). In tests on a few insulators and semiconductors, a line moved by 0.03 eV on average and 0.16 at most with the holes twice as far apart, at the same coverage (21 holes, in PBEsol); by 0.03 eV on average and 0.10 at most with a thicker slab (9 holes, in PBEsol); by 0.01 eV on average and 0.08 at most with a finer k-mesh (15 holes, in PBEsol); by 0.03 eV on average and 0.13 at most with a cutoff of 600 eV and exact projectors (9 holes, in r²SCAN). Between our thin slabs of one compound, the distance of the substrate's own lines from each other varies by up to about 0.4 eV (0.7 in SrTiO₃). No shift of a surface species from a free molecule was checked against measurements, and such a one also has the error of the face's vacuum level. The lines are for this coverage, and include the field of the species in the other cells. In three PBEsol tests outside metals, a quarter of the coverage moved a line by 0.14 to 0.37 eV, or 14 to 27% of the species' change to the vacuum level. A line also depends on its structure: bonds 0.02 Å shorter moved one molecule's Hf 4f by 0.22 eV.", "substrate": {"about": "Its own lines are of a hole on one atom near the clean slab's middle, which is only 4 Å under its outermost atoms, moved by their initial-state shifts to the mean of that element's atoms there.", "binding_energy_eV": {"Al 2p3/2": {"r²SCAN": 77.53, "HSE06": 77.4, "PBEsol": 77.48}, "N 1s": {"r²SCAN": 401.11, "HSE06": 401.12, "PBEsol": 401.35}}, "electronic_permittivity_in_the_slab's_middle_in_r²SCAN": 4.3, "change_of_the_vacuum_level_from_the_clean_face's_in_r²SCAN_eV": 0.46}, "lines": [{"line": "Si 2p3/2", "atom": "Si1", "which_is": "Si in Cl3Si, bonded to 3 Cl, and to N of the surface", "atoms_like_it_with_itself": 1, "bond_lengths_ang": {"Cl": [2.03, 2.03, 2.2], "surface N": [1.71]}, "height_over_the_clean_face's_outermost_heavy_atom_ang": 1.9, "binding_energy_eV": {"r²SCAN": 108.29, "HSE06": 108.37, "PBEsol": 108.09}, "shifts": [{"from": "free SiCl4's Si bonded to 4 Cl", "eV": {"r²SCAN": -1.91, "HSE06": -1.91, "PBEsol": -1.9}, "initial-state_part_in_r²SCAN_eV": -0.54, "final-state_part_in_r²SCAN_eV": -1.37}], "in_r²SCAN": {"bader_charge_without_and_with_the_hole_e": [2.9, 2.37], "species'_gain_of_bader_electrons_with_the_hole": 0.46, "correction_for_the_hole's_images_already_included_eV": 3.71}}, {"line": "Cl 2p3/2", "atom": "Cl2", "which_is": "Cl in Cl3Si, bonded to Si, and to Al of the surface", "atoms_like_it_with_itself": 1, "bond_lengths_ang": {"Si": [2.2], "surface Al": [2.3]}, "height_over_the_clean_face's_outermost_heavy_atom_ang": 2.1, "binding_energy_eV": {"r²SCAN": 205.49, "HSE06": 205.45, "PBEsol": 205.44}, "shifts": [{"from": "free SiCl4's Cl bonded to Si", "eV": {"r²SCAN": -1.22, "HSE06": -1.27, "PBEsol": -1.25}, "initial-state_part_in_r²SCAN_eV": 0.3, "final-state_part_in_r²SCAN_eV": -1.52}], "in_r²SCAN": {"bader_charge_without_and_with_the_hole_e": [-0.8, -0.07], "species'_gain_of_bader_electrons_with_the_hole": 0.18, "correction_for_the_hole's_images_already_included_eV": 3.69}}, {"line": "Cl 2p3/2", "atom": "Cl3", "which_is": "Cl, bonded to Al of the surface", "atoms_like_it_with_itself": 1, "bond_lengths_ang": {"surface Al": [2.14]}, "height_over_the_clean_face's_outermost_heavy_atom_ang": 2.1, "binding_energy_eV": {"r²SCAN": 203.56, "HSE06": 203.5, "PBEsol": 203.62}, "shifts": [{"from": "free SiCl4's Cl bonded to Si", "eV": {"r²SCAN": -3.16, "HSE06": -3.22, "PBEsol": -3.08}, "initial-state_part_in_r²SCAN_eV": -1.74, "final-state_part_in_r²SCAN_eV": -1.42}], "in_r²SCAN": {"bader_charge_without_and_with_the_hole_e": [-0.81, -0.02], "species'_gain_of_bader_electrons_with_the_hole": 0.16, "correction_for_the_hole's_images_already_included_eV": 3.69}}, {"line": "Cl 2p3/2", "atom": "Cl4", "which_is": "Cl in Cl3Si, bonded to Si", "atoms_like_it_with_itself": 2, "bond_lengths_ang": {"Si": [2.03]}, "height_over_the_clean_face's_outermost_heavy_atom_ang": 3.0, "binding_energy_eV": {"r²SCAN": 204.91, "HSE06": 204.89, "PBEsol": 204.89}, "shifts": [{"from": "free SiCl4's Cl bonded to Si", "eV": {"r²SCAN": -1.8, "HSE06": -1.83, "PBEsol": -1.81}, "initial-state_part_in_r²SCAN_eV": -0.54, "final-state_part_in_r²SCAN_eV": -1.26}], "in_r²SCAN": {"bader_charge_without_and_with_the_hole_e": [-0.73, 0.01], "species'_gain_of_bader_electrons_with_the_hole": 0.18, "correction_for_the_hole's_images_already_included_eV": 3.85}}, {"line": "Al 2p3/2", "atom": "Al5", "which_is": "surface Al bonded to 3 N, and to Cl of the species", "atoms_like_it_with_itself": 1, "bond_lengths_ang": {"N": [1.76, 1.87, 1.87], "species Cl": [2.3]}, "height_over_the_clean_face's_outermost_heavy_atom_ang": -0.1, "binding_energy_eV": {"r²SCAN": 77.97, "HSE06": 77.87, "PBEsol": 77.89}, "shifts": [{"from": "the substrate's own line", "eV": {"r²SCAN": 0.44, "HSE06": 0.47, "PBEsol": 0.41}, "initial-state_part_in_r²SCAN_eV": 0.29, "final-state_part_in_r²SCAN_eV": 0.15}], "in_r²SCAN": {"bader_charge_without_and_with_the_hole_e": [2.38, 2.65], "correction_for_the_hole's_images_already_included_eV": 3.4}}, {"line": "Al 2p3/2", "atom": "Al6", "which_is": "surface Al bonded to 3 N, and to Cl of the species", "atoms_like_it_with_itself": 1, "bond_lengths_ang": {"N": [1.86, 1.86, 2.0], "species Cl": [2.14]}, "height_over_the_clean_face's_outermost_heavy_atom_ang": 0.1, "binding_energy_eV": {"r²SCAN": 78.73, "HSE06": 78.62, "PBEsol": 78.59}, "shifts": [{"from": "the substrate's own line", "eV": {"r²SCAN": 1.2, "HSE06": 1.21, "PBEsol": 1.11}, "initial-state_part_in_r²SCAN_eV": 1.04, "final-state_part_in_r²SCAN_eV": 0.16}], "in_r²SCAN": {"bader_charge_without_and_with_the_hole_e": [2.41, 2.66], "correction_for_the_hole's_images_already_included_eV": 3.45}}, {"line": "N 1s", "atom": "N7", "which_is": "surface N bonded to 3 Al, and to Si of the species", "atoms_like_it_with_itself": 1, "bond_lengths_ang": {"Al": [1.99, 1.99, 2.0], "species Si": [1.71]}, "height_over_the_clean_face's_outermost_heavy_atom_ang": 0.2, "binding_energy_eV": {"r²SCAN": 402.63, "HSE06": 402.67, "PBEsol": 402.77}, "shifts": [{"from": "the substrate's own line", "eV": {"r²SCAN": 1.52, "HSE06": 1.55, "PBEsol": 1.41}, "initial-state_part_in_r²SCAN_eV": 1.39, "final-state_part_in_r²SCAN_eV": 0.13}], "in_r²SCAN": {"bader_charge_without_and_with_the_hole_e": [-2.35, -1.76], "correction_for_the_hole's_images_already_included_eV": 3.52}}], "agreement_of_the_functionals": {"shifts_whose_sign_they_agree_on": 7, "shifts_whose_sign_they_disagree_on": 0, "their_mean_span": "0.08 eV, or 5% of the shifts' mean size"}, "clean_face's_top_atoms'_binding_energies_in_r²SCAN_eV": ["N bonded to 3 Al, 0.0 Å deep: 400.17", "Al bonded to 3 N, 0.2 Å deep: 78.31", "Al bonded to 4 N, 0.8 Å deep: 77.14", "N bonded to 4 Al, 0.8 Å deep: 401.69"], "structure": {"about": "In Å, with z along the outward normal. The atoms with lines are numbered, and the rest of the species and the slab's nearest atoms follow.", "cell_ang": [[10.556, 0.0, 0.0], [-4.685, 8.773, 0.0], [0.0, 0.0, 22.0]], "atoms": ["Si1 0.00 0.00 0.00", "Cl2 -1.03 1.93 0.18", "Cl3 1.41 -2.64 0.23", "Cl4 1.62 0.52 1.10", "Al5 -1.35 2.53 -2.01", "Al6 1.12 -2.10 -1.83", "N7 0.18 -0.35 -1.67", "Cl -1.34 -1.06 1.10", "N -2.18 4.08 -2.02", "N -0.02 -3.23 -2.75", "N 2.70 -1.78 -2.75", "N -2.34 1.12 -2.75", "N 0.37 2.56 -2.75", "Al -1.50 -0.57 -2.69", "Al 1.31 0.94 -2.69", "Al -3.82 3.85 -2.71", "Al -1.07 5.31 -2.71", "Al -2.65 1.69 -4.58", "Al 0.07 3.14 -4.58", "Al 1.39 3.96 -2.11", "Al -4.06 1.05 -2.11", "N 2.92 1.12 -1.91", "N -2.55 -1.81 -1.91", "Al 3.75 -0.43 -2.10", "Al -1.72 -3.36 -2.10", "Al -0.29 -2.71 -4.56", "Al 2.42 -1.26 -4.56", "N -1.17 -1.03 -4.52", "N 1.51 0.40 -4.52", "N -3.56 3.34 -4.57", "N -0.80 4.82 -4.57", "N -1.00 1.88 -5.44"]}, "run_times": ["the ground state of a slab in VASP, in PBEsol and then r²SCAN and then HSE06, with its answer to a field (101 atoms): 596 s on 16 vCPUs (AMD EPYC).", "a core hole of a slab in VASP, in PBEsol and then r²SCAN and then HSE06, 7 runs (101 atoms): 336 to 393 s each on 16 vCPUs (AMD EPYC, Intel Xeon)."]}